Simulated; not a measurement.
{"formula": "K3TiV2O8", "space_group": "C2/m", "property": "effective masses", "method": {"name": "r²SCAN+U without spin–orbit coupling or phonons, as the bare bands' conductivity masses, averaged over each edge's carriers at 300 K", "program": "The DFT code and BoltzTraP2 26.3.1"}, "notes": ["A carrier's mass is the harmonic mean over directions.", "The distance to the next band is the least at one k-point, among the states within 0.1 eV of the edge.", "The moments are held in their order, which a real crystal may have lost at 300 K. Another order, even of nearly the same energy, can halve or double a heavy mass.", "These masses can depend strongly on the U, and with the same U two codes differed by a quarter in one of our tests. Real carriers in such a crystal may hop as small polarons, which are left out.", "The remaining notes are on the crystal's structure and ground state.", "r²SCAN+U can choose the wrong magnetic order, or give one to a crystal that really has none.", "A U can give moments to a compound with one d electron that really has none, as it does the metal SrVO₃, and VO₂, whose ions really pair.", "With a U, an order of the d orbitals can distort a crystal far more than it really does."], "caution": "Some of these results are doubtful; see the notes after them.", "structure": {"cell": {"a": 9.877, "b": 5.648, "c": 7.403, "beta": 90.46}, "sites": [["K", "2a", 0, 0, 0], ["K", "4i", 0.3324, 0, 0.3162], ["Ti", "2c", 0, 0, 0.5], ["V", "4i", 0.3355, 0, 0.7464], ["O", "4i", 0.1724, 0, 0.6583], ["O", "4i", 0.332, 0, 0.9686], ["O", "8j", 0.0808, 0.2496, 0.3341]], "relaxed_in": "r²SCAN+U (U = 1.4 eV on Ti and 1 eV on V)", "starting_structure": "a calculated one from the Alexandria database"}, "values": {"electron_mass_mₑ": 1.5, "electron_masses_by_direction_mₑ": {"along b": 0.83, "at 6° from the normal to the bc plane": 1.9, "at 6° from c": 3.9}, "electron_density_of_states_mass_mₑ": 1.6, "effective_density_of_conduction_states_at_300_K_per_cm3": 5.2e+19, "distance_to_the_next_conduction_band_of_its_spin_eV": 0.22, "hole_mass_mₑ": 6.0, "hole_masses_by_direction_mₑ": {"along a": 3.1, "along c": 11, "along b": 11}, "hole_density_of_states_mass_mₑ": 4.5, "effective_density_of_valence_states_at_300_K_per_cm3": 2.4e+20, "distance_to_the_next_valence_band_of_its_spin_eV": 2.5}, "ground_state": {"method": "r²SCAN+U", "program": "dft", "energy_above_hull_meV_per_atom": 31, "magnetic_order": "antiferromagnetic"}, "notes_on_the_results": {"notes": ["The gap of these bands, 0.70 eV, is well under HSE06's, 1.20, but HSE06 can overstate the gaps of such compounds, so either may be the nearer.", "The magnetic cell is twice as large as the crystal's primitive cell. That folds the bands, so the next band can be the same one, brought from another wavevector.", "The remaining notes are on the crystal's structure and ground state.", "The crystal's structure is within 0.1 Å of space group P-3m1.", "The crystal's relaxation began in space group P-3m1 with 14 atoms in the primitive cell, and didn't keep that symmetry."], "on_the_method": {"known_error": "We have no test on magnets or on bands as narrow as its holes', whose masses depend strongly on the functional and the U, and whose real carriers often hop as small polarons."}}, "run_times": {"this_property": ["r²SCAN+U single point with band energies, 5 runs (28 atoms, 96 k-points, spin-polarised): from 75 s (bands at 39 k-points) to 2.8 min (bands at 320 k-points) on 16 vCPUs (Intel Xeon), summing to 9.4 min.", "BoltzTraP2, band interpolation and Boltzmann transport (28 atoms, 6 bands, 424 irreducible k-points): 5 s on 4 vCPUs (AMD EPYC).", "Together these used 2.5 vCPU-hours."]}}